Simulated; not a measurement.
{"formula": "La2YSnN", "space_group": "P4/mmm", "property": "Mössbauer parameters", "of": {"nucleus": "119Sn"}, "method": {"name": "r²SCAN+rVV10", "program": "dft", "known_error": "In our tests its isomer shifts missed 27 measured ones by 0.12 mm/s on average, and its splittings were typically a quarter off, and too large for tin(II)."}, "notes": ["The parameters are for atoms at rest. Velocities are for the γ ray of 23.87 keV. The splitting has the sign of eQVzz, for the excited level's tabulated quadrupole moment Q of −132 mb (Stone, IAEA, INDC(NDS)-0833, 2021).", "The isomer shift is against CaSnO₃ or SnO₂, from the density at the nucleus by a straight line that is fitted to the measured shifts of 27 sites. How well it ranks similar crystals hasn't been tested.", "Spin–orbit coupling is left out, which can move the gradients at and beside Sn. In our tests it moved some heavy elements' by next to nothing, and Bi's in Bi₂Se₃ by over half."], "values": {"sites": {"Sn": {"isomer_shift_mm_per_s": 1.75, "quadrupole_splitting_mm_per_s": 0.63, "Vzz_1e21_V_per_m2": -7.63, "asymmetry": 0, "Vzz_axis": "along c"}}}, "structure": {"cell": {"a": 5.093, "c": 4.814}, "sites": [["La", "2e", 0, 0.5, 0.5], ["Y", "1a", 0, 0, 0], ["Sn", "1c", 0.5, 0.5, 0], ["N", "1b", 0, 0, 0.5]], "relaxed_in": "r²SCAN+rVV10", "starting_structure": "a calculated one from the Alexandria database"}, "ground_state": {"method": "r²SCAN+rVV10", "program": "dft", "energy_above_hull_meV_per_atom": 98, "magnetic_order": "none"}, "notes_on_the_results": {"notes": ["By Löwdin's projections, Sn's valence shell holds 1.36 s and 3.12 p electrons, of which the p orbital along the axis of Vzz holds 1.05 electrons, and the two across it 1.03 each on average. These counts move charge from anions to cations, so they compare only between sites with like neighbours, and to about 0.03 electron. In our tests an imbalance of under 0.2 electron followed the gradient poorly. In a few test crystals an s electron was worth about +3.6 mm/s of shift, and a p electron −0.4."]}, "run_times": {"this_property": ["r²SCAN+rVV10 single point with electric field gradients (5 atoms, 3,168 k-points): 16 s on 16 vCPUs (AMD EPYC).", "r²SCAN+rVV10 single point with electric field gradients (5 atoms, 1,458 k-points): 19 s on 4 vCPUs (AMD EPYC).", "r²SCAN+rVV10 single point (5 atoms, 686 k-points): 15 s on 4 vCPUs (AMD EPYC).", "Together these used 6.5 vCPU-minutes."]}}